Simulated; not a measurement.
{"formula": "YCu4Co3O12", "space_group": "Im-3", "property": "band gap and magnetic moments under pressure", "method": {"name": "r²SCAN+U (U = 2.3 eV on Co), from cells of slightly less and more volume with the shape and atoms relaxed, at 0 K", "program": "dft", "known_error": "In our tests of r²SCAN on nine mostly stiff crystals without moments, the gap's dE/d ln V was on average 1.0 eV from the measured one and its dE/dP 7 meV per GPa, though a soft crystal's error per GPa can be many times that, and those tests say nothing of a magnet's slopes."}, "notes": ["The remaining notes are on the crystal's structure and ground state.", "r²SCAN binds monovalent Cu in oxides too weakly against divalent Cu and the metal, by about 0.1 eV for each Cu atom in our test against measurement. So it makes Cu₂O unstable against CuO and Cu, though the real one is stable.", "r²SCAN+U can choose the wrong magnetic order, or give one to a crystal that really has none."], "caution": "Some of these results are doubtful; see the notes after them.", "structure": {"cell": {"a": 7.244}, "sites": [["Y", "2a", 0, 0, 0], ["Cu", "8c", 0.25, 0.25, 0.25], ["Co", "6b", 0, 0.5, 0.5], ["O", "24g", 0, 0.1719, 0.3088]], "relaxed_in": "r²SCAN+U (U = 2.3 eV on Co)", "starting_structure": "a calculated one from the Alexandria database"}, "values": {"gap_slope_with_pressure_meV_per_GPa": 3.9, "gap_slope_with_log_volume_eV": -0.82, "least_direct_gap_slope_with_log_volume_eV": -0.69, "log_moment_slope_with_log_volume": 0.33, "hydrostatic_bulk_modulus_GPa": 210}, "ground_state": {"method": "r²SCAN+U", "program": "dft", "energy_above_hull_meV_per_atom": 86, "band_gap_eV": 0.55, "magnetic_order": "antiferromagnetic"}, "notes_on_the_results": {"notes": ["With 2% less and more volume (steps of 0.02 in ln V), and the shape and atoms relaxed, in the same magnetic order, the pressure changes by +4.40 and −4.00 GPa, which is a bulk modulus of 210 GPa.", "The r²SCAN+U gap changes by +16 meV when squeezed and by −17 meV when stretched, so dE/d ln V is −0.82 eV and dE/dP is 3.9 meV per GPa.", "The least direct gap changes by +13 meV when squeezed and by −15 meV when stretched, so its dE/d ln V is −0.69 eV and its dE/dP is 3.3 meV per GPa.", "The integral of the spin density's size, which is 0.55 μB per atom, changes by −0.66% when squeezed and by +0.65% when stretched, so d ln m/d ln V is 0.33.", "A slope of under 1 eV in the volume is within the method's error, so even its sign is unsure.", "The remaining notes are on the crystal's structure and ground state.", "One compound that might be among its lowest competing phases, Cu₅Co₁₉O₃₂ (structure by analogy, space group R3m, with 56 atoms in its primitive cell), went uncalculated, so the energy above the hull may be too low.", "The crystal has moments on Cu, which has no U, and in our tests on such compounds the gap in r²SCAN+U was typically a third of HSE06's."]}, "run_times": {"this_property": ["r²SCAN+U relaxation in a fixed cell, 7 runs (40 atoms, 96 k-points, spin-polarised): from 1.9 min (1 step) to 3.9 min (5 steps) on 16 vCPUs, summing to 21 min.", "r²SCAN+U single point with band energies, 3 runs (40 atoms, 96 k-points, bands at 38 k-points, spin-polarised): 76 s to 3.8 min each on 16 vCPUs (Intel Xeon), summing to 6.5 min.", "Together these used 7.2 vCPU-hours."]}}